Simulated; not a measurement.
{"formula": "Ba2CuZnO4", "space_group": "P4/mmm", "property": "magnetic ground state among collinear orders", "method": {"name": "r²SCAN+U (U = 3 eV on Cu)", "program": "our DFT code", "known_error": "It can choose the wrong order, or give one to a crystal that really has none, and on three antiferromagnets of divalent Cu in our tests, r²SCAN with a U made the strongest coupling 1.3 to 1.9 times the measured one. Its competing phases and elements may have used any of our builds. Put on one zero, their energies agreed within 0.13 meV per atom in nine of ten, but about one magnetic run in fifty ended in another state."}, "notes": ["The moments are spins alone, and a site's is that within a sphere whose radius is about 0.4 of its atom's shortest bond.", "In our tests on ten oxides and oxychlorides of divalent Cu, the gap in r²SCAN with a U missed measured ones by 0.4 eV on average, and was from 1.0 too narrow to 0.4 too wide."], "caution": "Some of these results are doubtful; see the notes after them.", "structure": {"cell": {"a": 3.897, "c": 9.233}, "sites": [["Ba", "2g", 0, 0, 0.2034], ["Cu", "1c", 0.5, 0.5, 0], ["Zn", "1d", 0.5, 0.5, 0.5], ["O", "2f", 0, 0.5, 0], ["O", "2h", 0.5, 0.5, 0.311]], "relaxed_in": "r²SCAN+U (U = 3 eV on Cu)", "starting_structure": "a calculated one from the Alexandria database"}, "values": {"magnetic_order": "antiferromagnetic", "kind_of_order_is_decided_in_this_method": true, "net_moment_μB_per_formula_unit": 0.0, "site_moments_μB": {"Cu": [0.57, -0.57]}, "list_of_orders": [{"order": "the ground state's order (spins opposed in all of the Cu–Cu pairs at 3.89 Å and all at 9.26 Å)", "energy_meV_per_magnetic_atom": -168}, {"order": "spins opposed in all of the Cu–Cu pairs at 3.89 Å and none at 9.26 Å", "energy_meV_per_magnetic_atom": -168}, {"order": "spins opposed in half of the Cu–Cu pairs at 3.89 Å and all at 9.26 Å", "energy_meV_per_magnetic_atom": -63}, {"order": "spins opposed in half of the Cu–Cu pairs at 3.89 Å and none at 9.26 Å", "energy_meV_per_magnetic_atom": -63}, {"order": "parallel spins (0.3 μB on Cu)", "energy_meV_per_magnetic_atom": 0}]}, "ground_state": {"method": "r²SCAN+U", "program": "our DFT code", "energy_above_hull_meV_per_atom": 78}, "repeats": [{"of": "relaxation and ground state", "report": ["VASP relaxed Ba₂CuZnO₄ again in r²SCAN+U, from our DFT code's structure and magnetic order, with VASP's own PAW files. Our DFT code's values are in brackets.", "It has space group P4/mmm, with a = 3.898 Å (3.897 Å), c = 9.212 Å (9.233 Å), and no atom shifted by more than 0.009 Å within the cell.", "Formation energy: −2.027 eV per atom (−2.047).", "Volume: 17.49 Å³ per atom (17.53).", "Gap: 1.46 eV (1.04).", "Largest site moment: 0.62 μB (0.57).", "VASP's U acts within its atomic spheres, on other orbitals than our DFT code's, so the codes differ more than they would without a U. In our tests VASP's gaps were 0.1 to 0.4 eV larger with divalent Cu, and up to 0.3 smaller with monovalent. It bound monovalent Cu more weakly against divalent, by 0.3 to 0.5 eV for each Cu atom, where our DFT code matches the measured enthalpies by which its U was chosen. VASP's fitted energies for Cu and O were matched to our DFT code's results, so the formation energies agree partly by construction.", "The repeat ended in the magnetic order that it was started in.", "VASP can't search for the lowest filling of the d orbitals, so it was started from the one that our DFT code found, and kept that. Started from free atoms instead, it finds the same filling."], "run_times": {"this_calculation": ["The learned potential PET-OMat, finite-difference Hessian to precondition DFT's relaxation (16 atoms): 9 s on 4 vCPUs (AMD EPYC).", "VASP, r²SCAN+U relaxation (16 atoms, 147 k-points, spin-polarised, 5 steps): 21 min on 16 vCPUs (Intel Xeon).", "VASP, r²SCAN+U single point (16 atoms, 147 k-points, spin-polarised): 8.8 min on 16 vCPUs (AMD EPYC).", "VASP, r²SCAN+U single point with band energies (16 atoms, 147 k-points, bands at 99 k-points, spin-polarised): 26 min on 16 vCPUs (AMD EPYC).", "Together these used 15 vCPU-hours."]}}], "notes_on_the_results": {"notes": ["By their coarse meshes of k-points, the list's energies can be several meV off.", "Spins are opposed in all of the Cu–Cu pairs at 3.90 Å and in none at 5.51 Å. The spins form alternating (111) layers, 2.6 Å apart. The pairs that O bridges at over 140° are Cu–O–Cu at 3.90 Å (180°), all opposed.", "This is the lowest state found from seven collinear starts. The list's distances and energies, per Cu, are from rougher runs with fewer k-points, on the structure relaxed from parallel spins. With the two compared states relaxed and with the full k-points, this state lies 168 meV per Cu below parallel spins. The list leaves out further states, from −1.1 up. In the list, the state at 0 is a metal.", "The electrons with a U may settle in several states, and this is the lowest that a search found in this cell."]}}